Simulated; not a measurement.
{"formula": "GeSb4S7", "space_group": "P2_1/m", "property": "point defect", "of": {"defect": "Ho on Sb's site", "site": ["Sb", "2e", 0.8479, 0.25, 0.4515]}, "method": {"name": "r²SCAN+rVV10 supercell at one k-point, searched from several starting structures in PBEsol, corrected for its size, and set against HSE06's band edges, with the 4f electrons of Ho held in the core, as many as Ho³⁺ has", "program": "VASP 6.6.1, with our DFT code for the band edges and the permittivity, and pydefect 0.10.1 for the correction", "known_error": "This sort of defect wasn't checked systematically, but donors' levels deeper than 0.1 eV were 0.4 eV from measured ones on average, and anion vacancies' 0.6 eV; any level at which the 4f shell of Ho gains or loses an electron is missing, and so is any charge that needs one; formation energies were 0.5 eV off for Schottky and Frenkel pairs, nearly all in halides, and a like calculation of neutral oxygen vacancies was 0.8 eV off."}, "notes": ["Charges from +2 to −2 were calculated, in a supercell of 72 atoms whose images lie 11.3 Å apart. There, at one mean-value k-point, away from Γ, VASP relaxed 18 defect structures with PBEsol, and then, with r²SCAN+rVV10, the best at each charge that the defect held. A relaxation stops, often at its first step in the second functional, once it is predicted to gain under 4 meV more in the first or 8 meV in the second, and that gain is counted. One that runs out of steps may have up to 50 meV left. The size correction (after Kumagai and Oba) uses a static permittivity of 11 to 90 by axis. Of three sites it is on the one that is lowest at a charge of 0, by 0.11 and 0.11 eV in PBEsol. Its other charges were started only there, and on another site its levels may differ. Of the four sites that Sb has, only three were calculated.", "The remaining notes are on the crystal's structure and ground state.", "The gap in r²SCAN+rVV10 is typically 20 to 30% too narrow, by our tests."], "caution": "The crystal's structure or ground state is in some doubt; see the notes after the results.", "structure": {"cell": {"a": 11.343, "b": 3.814, "c": 13.97, "beta": 104.97}, "sites": [["Ge", "2e", 0.1377, 0.25, 0.2924], ["Sb", "2e", 0.4245, 0.25, 0.8759], ["Sb", "2e", 0.555, 0.25, 0.613], ["Sb", "2e", 0.8378, 0.25, 0.0272], ["Sb", "2e", 0.8479, 0.25, 0.4515], ["S", "2e", 0.0099, 0.25, 0.6088], ["S", "2e", 0.026, 0.25, 0.8923], ["S", "2e", 0.261, 0.25, 0.4617], ["S", "2e", 0.3926, 0.25, 0.0434], ["S", "2e", 0.5409, 0.25, 0.3172], ["S", "2e", 0.7386, 0.25, 0.7524], ["S", "2e", 0.7467, 0.25, 0.1744]], "relaxed_in": "r²SCAN+rVV10", "starting_structure": "a guess, made by putting other elements into another crystal's structure, and relaxing or resizing it with learned potentials"}, "values": {"host_band_gap_eV": 1.63, "stable_charges": [2, 0, -2], "further_charges_may_be_stable": true, "transition_levels": [{"charges": "+2/0", "above_valence_band_eV": 0.06, "below_conduction_band_eV": 1.57}, {"charges": "0/-2", "above_valence_band_eV": 1.48, "below_conduction_band_eV": 0.15}], "formation_energy_with_fermi_level_at_valence_band_top_eV": {"+2": 0.27, "0": 0.4, "-1": 2.15, "-2": 3.35}, "formation_energy_with_fermi_level_in_mid_gap_eV": 0.4, "growth_for_these_energies": {"favours_the_defect": "most", "chemical_potentials_from_elements_at_0_K_eV": {"Ho": -5.29, "Sb": 0.0}, "in_equilibrium_with": ["the phases into which the crystal would decompose, in its place", "solid Sb₂S₃ from the Materials Project", "solid Ho₂S₃ from the Materials Project"]}, "capture_of_a_carrier": {"charge_before": -2, "captures": "hole", "zero_phonon_line_eV": 1.2, "relaxation_energy_eV": 0.42, "mean_phonon_energy_meV": 17, "huang_rhys_factor": 24.8, "classical_barrier_to_nonradiative_capture_eV": 0.36, "emission_peak_if_radiative_eV": 0.78, "emission_width_at_300_K_eV": 0.35}}, "ground_state": {"method": "r²SCAN+rVV10", "program": "our DFT code", "energy_above_hull_meV_per_atom": 25, "magnetic_order": "none"}, "notes_on_the_results": {"notes": ["Aligned by the mean electrostatic potential, HSE06's valence-band top lies 0.25 eV below r²SCAN+rVV10's, and its conduction-band bottom 0.16 eV above r²SCAN+rVV10's, whose gap is 1.22 eV with the supercell's settings. These values leave out spin–orbit coupling, which narrows the ground state's gap by 0.03 eV. Unless it is said below, a deep level stays put while those edges move, so its depth changes by that edge's shift.", "The level (+2/0) takes more than one electron at once, but there the charge +1 lies 0.04 eV higher with its hole self-trapped (and its self-interaction taken out), so near that a negative U isn't shown. The level (0/−2) takes more than one electron at once (negative U), and there the charge −1 lies 0.28 eV higher.", "At a charge of 0, it has 7 S at 2.75 to 3.17 Å, where Sb had 5 S at 2.47 to 2.77 Å, and lies 0.4 Å off the site. At a charge of +2, it has 7 S at 2.68 to 2.88 Å, where Sb had 5 S at 2.47 to 2.77 Å, and lies 0.8 Å off the site, and 2 S atoms have moved 0.7 to 0.8 Å towards the defect's site, and two S have formed a bond of 2.09 Å. At a charge of −2, it has 6 S at 2.71 to 2.76 Å, where Sb had 5 S at 2.47 to 2.77 Å, and one S atom has moved 1.0 Å off its site.", "These energies put the crystal 25 meV per atom above its competing phases of other formulas, which is within the functional's error, so it is taken as level with them, which narrows the chemical potentials' range or fixes them.", "At a charge of −2 the defect can capture a hole from the valence-band top, which frees 1.20 eV. The atoms then move, by 6.9 amu^½ Å in mass-weighted distance, and give 0.42 eV to phonons, so the emission peaks at 0.78 eV. Of that relaxation, 0.09 eV is the correction for the cell's size, mostly for the ions' polarisation beyond it. The motion and its forces are only those within the cell. By the forces that set off that motion, the phonons' mean energy is 17 meV, and so the Huang–Rhys factor is 25. That makes the band 0.20 eV wide at half its height in the cold, and 0.35 eV at 300 K. The two states' parabolas cross 0.36 eV up, which is the classical barrier to capture without light. Any error in HSE06's gap passes into these energies. This capture is at the level (−1/−2), 1.20 eV above the valence-band top and 0.43 eV below the conduction-band bottom. That isn't among the levels above, since the state at a charge of −1 misses being stable by 0.28 eV where it comes nearest. In that state, with one unpaired electron and 45% of the atoms' spin on one Sb, it has 6 S at 2.74 to 2.81 Å, where Sb had 5 S at 2.47 to 2.77 Å, and lies 0.4 Å off the site. Stiff modes rule the phonons' mean energy, so the Huang–Rhys factor is a lower bound. This isn't the light of a transition within Ho's own d or f shells, which wasn't calculated. In our tests in GaN, this method's emission peaks were 0.15 to 0.9 eV too low.", "The 4f electrons of Ho are held in the core, so any band edge, level or trapping that they would bring is left out. That near the valence-band top, and at so high a charge, (+2/0) may not lie in the gap at all, given the error of the correction for the cell's size. That near the conduction-band bottom, and at so high a charge, (0/−2) may not lie in the gap at all, given the error of the correction for the cell's size.", "With the Fermi level at the valence-band top, the formation energy is 0.38 eV at a charge of +1. By these runs that charge is never stable.", "The level (+2/0) lies inside r²SCAN's own valence band, and would leave the gap if it moved with that edge to HSE06's. The level (0/−2) lies inside r²SCAN's own conduction band, and would leave the gap if it moved with that edge to HSE06's. An electron that might trap itself beside it wasn't sought. This Ho has no valence electron left to give once the defect's charge is 0, so at +2 the further holes are on the host's atoms. Only the nearest neighbours are listed, so longer bonds may be left out.", "The remaining notes are on the crystal's structure and ground state.", "Learned potentials relaxed some other structures of this formula and put them higher, and DFT didn't calculate them, so one may still be lower."]}, "run_times": {"this_property": ["Our DFT code, r²SCAN single point (24 atoms, 18 k-points): 16 s on 4 vCPUs (AMD EPYC).", "Our DFT code, r²SCAN single point (24 atoms, 72 k-points): 10 s on 16 vCPUs (AMD EPYC).", "Our DFT code, r²SCAN single point with band energies, 3 runs (24 atoms): from 12 s (42 k-points, bands at 4 k-points) to 15 s (18 k-points, bands at 26 k-points) on 16 vCPUs (AMD EPYC), summing to 42 s.", "Our DFT code, HSE06 single point with band energies (24 atoms, 30 k-points, bands at 4 k-points): 5.1 min on 32 vCPUs (AMD EPYC).", "Our DFT code, r²SCAN DFPT Γ-point phonons, permittivity and Born charges with their ground state (24 atoms, 42 k-points, further k-points of its own for the field's response): 3.6 min on 16 vCPUs (AMD EPYC).", "Our DFT code, r²SCAN DFPT Γ-point phonons with their ground state (24 atoms, 160 k-points): 11 min on 16 vCPUs (AMD EPYC).", "pydefect, finite-size charge corrections, 20 runs: 2 to 5 s each on 4 vCPUs (Intel Xeon), summing to 55 s.", "Its runs, timed or not, include those on the perfect crystal, and any on an element, but not those behind its hull of competing phases."]}}